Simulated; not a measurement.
{"formula": "Ta2CrRu5B2", "space_group": "P4/mbm", "property": "electric field gradients and quadrupole couplings", "method": {"name": "r²SCAN", "program": "dft", "known_error": "In our tests on 74 crystals, none a known magnet or with a U, 83 quadrupole couplings lay typically 10% from the measured ones, but small ones can be far off, and in four salts with nearly degenerate d orbitals Fe's Mössbauer splittings were mostly 1.6 to 3 times too large."}, "notes": ["The gradients are for atoms at rest. Vzz is the tensor's principal value of largest size. A coupling is the size of eQVzz/h, for the isotope's tabulated quadrupole moment Q (Stone, IAEA, INDC(NDS)-0833, 2021). A site's number counts its element's sites in the structure's order.", "Spin–orbit coupling is left out, which can move the gradients at and beside Ta. In our tests it moved some heavy elements' by next to nothing, and Bi's in Bi₂Se₃ by over half.", "The gradients are those of the magnetic state, whose order, uneven filling of the orbitals or slight distortion can give a site a gradient or an asymmetry that the structure's symmetry forbids. Where it makes a site's atoms differ, the largest is given. An NQR line leaves out the hyperfine field of that order, which would split it.", "The remaining notes are on the crystal's structure and ground state.", "r²SCAN can give a metal moments that are too large, or that the real one lacks, and can choose the wrong order."], "caution": "Some of these results are doubtful; see the notes after them.", "values": {"sites": {"Ta": {"Vzz_1e21_V_per_m2": 11.0, "asymmetry": 0.81, "isotope": "181Ta", "quadrupole_coupling_size_MHz": 840, "highest_NQR_line_MHz": 167}, "Cr": {"Vzz_1e21_V_per_m2": 1.69, "asymmetry": 0.0, "isotope": "53Cr", "quadrupole_coupling_size_MHz": 6.13, "highest_NQR_line_MHz": 3.07}, "Ru1": {"Vzz_1e21_V_per_m2": 6.71, "asymmetry": 0.5, "isotope": "101Ru", "quadrupole_coupling_size_MHz": 74.6, "highest_NQR_line_MHz": 21.4}, "Ru2": {"Vzz_1e21_V_per_m2": -3.03, "asymmetry": 0.29, "isotope": "101Ru", "quadrupole_coupling_size_MHz": 33.7, "highest_NQR_line_MHz": 9.95}, "B": {"Vzz_1e21_V_per_m2": -0.17, "asymmetry": 0.95, "Vzz_axis": "along c", "isotope": "11B", "quadrupole_coupling_size_MHz": 0.172, "highest_NQR_line_MHz": 0.098}}}, "structure": {"cell": {"a": 9.248, "c": 2.968}, "sites": [["Ta", "4g", 0.1773, 0.6773, 0], ["Cr", "2a", 0, 0, 0], ["Ru", "2c", 0, 0.5, 0.5], ["Ru", "8j", 0.0709, 0.2149, 0.5], ["B", "4g", 0.3762, 0.8762, 0]], "relaxed_in": "r²SCAN", "starting_structure": "a guess, made by putting other elements into another crystal's structure, and relaxing or resizing it with learned potentials"}, "ground_state": {"method": "r²SCAN", "program": "dft", "energy_above_hull_meV_per_atom": 0, "magnetic_order": "ferromagnetic"}, "notes_on_the_results": {"notes": ["By Löwdin's projections, B's p orbital along the axis of Vzz holds 0.86 electrons, and the two across it 0.90 each on average. These counts move charge from anions to cations, so they compare only between sites with like neighbours, and to about 0.03 electron. In our tests an imbalance of under 0.2 electron followed the gradient poorly.", "At Ta, Cr, Ru1 and Ru2, a coarser mesh of k-points may change the gradient by up to a quarter, or by 0.04 × 10²¹ V/m² where it is small.", "Where the asymmetry is near 1, Vzz's sign and axis say little."]}, "run_times": {"this_property": ["r²SCAN single point with electric field gradients, 2 runs (20 atoms, spin-polarised): 65 s (352 k-points) and 71 s (700 k-points) on 16 vCPUs.", "r²SCAN single point (20 atoms, 352 k-points, spin-polarised): 95 s on 16 vCPUs (Intel Xeon).", "Together these used 62 vCPU-minutes."]}}